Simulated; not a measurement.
{"formula": "CuMoO4", "space_group": "P-1", "property": "core-level binding energy in X-ray photoemission", "of": {"line": "Mo 3d5/2"}, "method": {"name": "HSE06 without the valence electrons' spin–orbit coupling, with a core electron taken out of one atom in a supercell of 48 atoms, and the valence electrons relaxed (ΔSCF)", "program": "dft", "known_error": "In our tests without moments, this calculation in HSE06 put 15 measured lines of elements past Ti too low by 0.4 to 2.8 eV, so only differences between one element's crystals should be set against measurements."}, "notes": ["The spins were started in the crystal's antiferromagnetic order.", "Counted from the valence band's top, an energy tells as much of that top as of the atom's charge, and a spectrum that is counted from the Fermi level would lie higher.", "The energies are the calculation's own, with no measured line to set their scale. In the supercell, the DFT code's search for a lower state of the electrons was off. Satellites, vibrations and surfaces are left out.", "The remaining notes are on the crystal's structure and ground state.", "A non-collinear magnetic order, of which none was calculated, may be lower.", "r²SCAN can choose the wrong magnetic order, or give one to a crystal that really has none."], "caution": "The crystal's structure or ground state is in some doubt; see the notes after the results.", "values": {"binding_energy_from_the_valence_band_top_eV": 228.67, "counted_from": "the valence band's top"}, "structure": {"cell": {"a": 4.743, "b": 4.86, "c": 5.881, "alpha": 88.53, "beta": 80.57, "gamma": 86.95}, "sites": [["Cu", "2i", 0.011, 0.2476, 0.3465], ["Mo", "2i", 0.464, 0.2565, 0.8247], ["O", "2i", 0.2337, 0.9027, 0.3795], ["O", "2i", 0.2482, 0.4317, 0.6466], ["O", "2i", 0.2807, 0.9543, 0.9085], ["O", "2i", 0.2885, 0.4261, 0.1225]], "relaxed_in": "r²SCAN", "starting_structure": "a measured one from the Crystallography Open Database"}, "ground_state": {"method": "r²SCAN", "program": "dft", "energy_above_hull_meV_per_atom": 0, "magnetic_order": "antiferromagnetic"}, "notes_on_the_results": {"notes": ["The same calculation in plain r²SCAN gives 230.63 eV. Part of that difference is the core's own, and alike in all of the element's crystals.", "The hole leaves the supercell charged. The DFT code adds 0.39 eV for its periodic images, with the electrons' permittivity of 5.1 to 7.4 that it gives in PBEsol+U.", "The remaining notes are on the crystal's structure and ground state.", "Without a U, the gap in r²SCAN of a compound with moments on an open d shell can be several times too narrow."]}, "run_times": {"this_property": ["HSE06 single point (24 atoms, 54 k-points, spin-polarised): 12 min on 16 vCPUs (AMD EPYC).", "PBEsol+U DFPT permittivity and Born charges with their ground state (24 atoms, 72 k-points, 288-point k-mesh for the field's response in a reduced basis, spin-polarised): 5.8 min on 32 vCPUs (AMD EPYC).", "pydefect, image-charge correction: 2 s on 4 vCPUs (Intel Xeon).", "HSE06 ΔSCF core-level binding energy from a ground state and a core-hole run (48 atoms, 3×3×3 k-mesh, spin-polarised): 59 min on 32 vCPUs (AMD EPYC).", "r²SCAN single point (24 atoms, 54 k-points, spin-polarised): 10 s on 16 vCPUs (AMD EPYC).", "r²SCAN ΔSCF core-level binding energy from a ground state and a core-hole run (48 atoms, 3×3×3 k-mesh, spin-polarised): 2.4 min on 16 vCPUs (AMD EPYC).", "Together these used 38 vCPU-hours."]}}